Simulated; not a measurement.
{"material": "amorphous Al₀.₉Ti₀.₁O₁.₅₅ on monolayer WS₂", "family": "amorphous insulators on monolayer channels", "design": {"channel": "WS2", "host": "Al", "guest": "Ti", "share": 0.1, "nitrogen": 0}, "what": "one cell of amorphous Al₀.₉Ti₀.₁O₁.₅₅", "formula": "Al44Ti5O76", "method": "Quenched from the melt with the learned potential PET-MAD, which also gave the vibrations, and relaxed with its cell in r²SCAN (our DFT code). The gap with vibrations is from one snapshot, so its difference from the gap at rest is noisy. A gap is at Γ. It passes over one filled level for every 20 anions, and up to as many empty ones that are spread over fewer than ten atoms. The number of empty levels that are passed over is 4 in r²SCAN, 4 in HSE06, and in dielectric-dependent PBE0 4 at rest and 2 in the snapshot. So those four gaps may not all end on the same level. With 2 empty levels passed over in each, and the same filled ones, the gaps would be 3.82, 5.16, 7.15 and 7.20 eV. Our DFT code is version 0.2.0, and VASP is version 6.6.1, in our patched build r10. PET-MAD gives forces in two ways, as the gradient of its energy and by a quicker direct prediction, which needn't agree with it. This cell was quenched with the gradient, and the glasses in the method's own check against measurements with the direct forces. The optical permittivity is from r²SCAN in VASP.", "check_against_measurements": {"summary": "This method failed its check, against 20 barriers for holes by photoemission on MoS₂ and WS₂ of one or more layers. A change of insulator was 1.31 eV off (root mean square), where 0.5 was allowed and predicting no change gives 1.28. The values were 1.0 eV off, and the worst, one each of TiO₂ and ZnO, 2.5 eV. Three changes of channel on silica were 0.95 eV off, against 0.57. Six conduction edges by internal photoemission were from 0.4 eV too low to 1.4 eV too high. These figures are from before hydrogen was tethered to the anions in the melt. The channel's gap, which the barrier for electrons subtracts, is unchecked, as are the density, the permittivity and the bonds.", "properties": {}}, "caveats": ["By our own rule, a cell is partly crystallised if its cations' strongest Bragg peak is over half a perfect crystal's. Glassy ones have 0.15 to 0.4 of it, and some lie between.", "The hybrid's gaps of these glasses can miss those of real films by about 2 eV either way. Silica's is 9.9 eV against a measured 8.9 (Afanas'ev and Stesmans, 2000)."], "quench_ps": 13.8, "partly_crystallised": false, "density_g_cm3": 2.827, "optical_permittivity_zz": 2.746, "gap_ev": {"r2scan": 4.221, "hse06": 5.47, "dielectric_dependent_pbe0": 7.384, "dielectric_dependent_pbe0_with_vibrations": 7.196}, "cations": {"Al": {"anions_around": 4.295, "median_bond_angstrom": 1.787}, "Ti": {"anions_around": 5.0, "median_bond_angstrom": 1.928}}, "largest_force_left_ev_angstrom": 0.024, "structure_from_learned_potential": {"lattice_angstrom": [[11.621, 0.0, 0.0], [0.0, 11.621, 0.0], [0.0, 0.0, 11.621]], "sites_fractional": [["Al", 0.9604, 0.0645, 0.2251], ["O", 0.435, 0.5829, 0.1965], ["O", 0.7562, 0.868, 0.7257], ["O", 0.6378, 0.9657, 0.2875], ["Al", 0.6923, 0.4436, 0.4047], ["O", 0.1082, 0.1568, 0.5522], ["O", 0.7047, 0.6462, 0.8059], ["Al", 0.5176, 0.6205, 0.3184], ["O", 0.3189, 0.1767, 0.0548], ["Ti", 0.6758, 0.1006, 0.1942], ["Al", 0.8133, 0.9811, 0.0041], ["O", 0.8814, 0.0958, 0.9325], ["O", 0.1119, 0.5718, 0.3702], ["Al", 0.97, 0.5697, 0.8575], ["O", 0.4728, 0.0071, 0.496], ["Al", 0.9568, 0.074, 0.8021], ["O", 0.9429, 0.7136, 0.8141], ["O", 0.522, 0.3629, 0.1741], ["O", 0.5442, 0.8203, 0.8521], ["O", 0.0817, 0.9824, 0.2839], ["O", 0.4924, 0.7899, 0.0854], ["Al", 0.4234, 0.3411, 0.4571], ["O", 0.4718, 0.6465, 0.7002], ["Ti", 0.1616, 0.7025, 0.0788], ["O", 0.8231, 0.0389, 0.1443], ["Al", 0.2054, 0.4787, 0.715], ["O", 0.3237, 0.4795, 0.8163], ["O", 0.7239, 0.1791, 0.3169], ["Al", 0.3831, 0.0439, 0.0648], ["O", 0.1992, 0.7698, 0.2285], ["Al", 0.1803, 0.2524, 0.8], ["Al", 0.8108, 0.7223, 0.7398], ["O", 0.3872, 0.8823, 0.3041], ["Al", 0.579, 0.0627, 0.577], ["Al", 0.0004, 0.8328, 0.886], ["O", 0.7515, 0.3195, 0.7287], ["Al", 0.2327, 0.9181, 0.2753], ["Al", 0.0755, 0.3078, 0.2809], ["O", 0.0014, 0.4343, 0.2349], ["O", 0.5902, 0.4521, 0.7613], ["Al", 0.6355, 0.9278, 0.7986], ["Al", 0.9589, 0.4902, 0.3804], ["Al", 0.2267, 0.4955, 0.9545], ["O", 0.7671, 0.7281, 0.1636], ["O", 0.2373, 0.969, 0.4322], ["Al", 0.3933, 0.4314, 0.1963], ["O", 0.0555, 0.1787, 0.8421], ["Al", 0.9846, 0.2022, 0.9841], ["O", 0.0311, 0.7899, 0.406], ["Al", 0.5211, 0.8729, 0.2295], ["O", 0.0089, 0.6964, 0.1655], ["O", 0.6997, 0.4059, 0.9704], ["O", 0.1193, 0.5418, 0.0553], ["O", 0.0491, 0.1167, 0.0949], ["Ti", 0.2538, 0.1033, 0.5317], ["O", 0.7126, 0.9959, 0.5333], ["Al", 0.8526, 0.5121, 0.617], ["O", 0.6582, 0.5607, 0.3223], ["Al", 0.7345, 0.6946, 0.3032], ["O", 0.4808, 0.3315, 0.9345], ["O", 0.3222, 0.1974, 0.8266], ["O", 0.3501, 0.783, 0.5387], ["Al", 0.9871, 0.4693, 0.0864], ["O", 0.0014, 0.938, 0.7857], ["Al", 0.7457, 0.9471, 0.3904], ["O", 0.4471, 0.3749, 0.6075], ["Al", 0.3946, 0.0667, 0.786], ["Al", 0.8456, 0.2425, 0.3775], ["O", 0.7173, 0.4711, 0.5564], ["O", 0.1423, 0.3415, 0.6793], ["O", 0.8906, 0.8484, 0.9953], ["O", 0.3373, 0.4236, 0.3516], ["O", 0.3219, 0.424, 0.0625], ["O", 0.2643, 0.001, 0.1506], ["O", 0.2485, 0.5306, 0.5742], ["O", 0.5148, 0.9956, 0.1214], ["O", 0.4166, 0.9945, 0.9241], ["O", 0.9099, 0.5789, 0.001], ["O", 0.9624, 0.3418, 0.0164], ["O", 0.891, 0.238, 0.5262], ["O", 0.8842, 0.0053, 0.3571], ["Ti", 0.6002, 0.3664, 0.619], ["Al", 0.7872, 0.2131, 0.635], ["O", 0.3051, 0.0445, 0.667], ["Al", 0.8289, 0.9583, 0.6262], ["Al", 0.2116, 0.4766, 0.4295], ["Al", 0.8838, 0.7131, 0.0799], ["O", 0.8562, 0.6676, 0.6043], ["O", 0.8828, 0.6223, 0.3745], ["O", 0.6737, 0.961, 0.9449], ["Al", 0.4375, 0.65, 0.058], ["Al", 0.7322, 0.4346, 0.8304], ["O", 0.8682, 0.4964, 0.7706], ["O", 0.6412, 0.1893, 0.0775], ["O", 0.3408, 0.2166, 0.475], ["O", 0.5799, 0.7538, 0.3018], ["O", 0.2944, 0.6467, 0.0081], ["O", 0.6401, 0.2027, 0.588], ["O", 0.4575, 0.5918, 0.4511], ["O", 0.8278, 0.3917, 0.3644], ["O", 0.9646, 0.2047, 0.2922], ["Al", 0.4706, 0.46, 0.853], ["Al", 0.0108, 0.9396, 0.417], ["O", 0.1927, 0.3413, 0.9215], ["O", 0.5048, 0.5889, 0.9343], ["Al", 0.5944, 0.3312, 0.0455], ["O", 0.1973, 0.2514, 0.2288], ["Al", 0.8989, 0.7432, 0.4763], ["O", 0.5468, 0.0319, 0.7285], ["Al", 0.5599, 0.6738, 0.8179], ["Al", 0.1946, 0.1383, 0.1385], ["Al", 0.3786, 0.9025, 0.4552], ["Al", 0.3352, 0.2948, 0.9655], ["O", 0.8488, 0.0901, 0.6974], ["O", 0.1152, 0.5405, 0.8234], ["O", 0.1175, 0.7965, 0.9698], ["O", 0.9683, 0.4533, 0.5418], ["O", 0.5727, 0.359, 0.4363], ["Al", 0.5316, 0.9, 0.9871], ["O", 0.7738, 0.8008, 0.4096], ["Ti", 0.385, 0.6405, 0.5752], ["O", 0.1111, 0.3568, 0.4229], ["Al", 0.0784, 0.6998, 0.2994], ["Al", 0.0448, 0.3016, 0.5535], ["O", 0.9351, 0.8945, 0.5481]]}, "structure_after_r2scan": {"lattice_angstrom": [[11.093, -0.031, -0.16], [-0.031, 12.103, 0.094], [-0.16, 0.094, 11.564]], "sites_fractional": [["Al", 0.9652, 0.067, 0.2333], ["O", 0.4382, 0.5823, 0.1944], ["O", 0.7604, 0.8718, 0.7246], ["O", 0.636, 0.9659, 0.2972], ["Al", 0.6868, 0.4472, 0.4038], ["O", 0.1035, 0.178, 0.5726], ["O", 0.701, 0.6616, 0.7927], ["Al", 0.5055, 0.6303, 0.3232], ["O", 0.3335, 0.1836, 0.065], ["Ti", 0.6721, 0.0936, 0.1961], ["Al", 0.8183, 0.9752, 0.0077], ["O", 0.8824, 0.089, 0.933], ["O", 0.1204, 0.5702, 0.3596], ["Al", 0.9666, 0.5741, 0.8557], ["O", 0.4568, 0.0026, 0.5025], ["Al", 0.9657, 0.0713, 0.806], ["O", 0.9462, 0.7143, 0.8112], ["O", 0.5459, 0.3753, 0.1828], ["O", 0.5344, 0.8217, 0.8505], ["O", 0.0899, 0.9715, 0.269], ["O", 0.4788, 0.7917, 0.0861], ["Al", 0.4216, 0.3271, 0.4532], ["O", 0.4597, 0.6503, 0.6971], ["Ti", 0.1597, 0.6878, 0.0728], ["O", 0.8242, 0.0323, 0.1484], ["Al", 0.207, 0.4815, 0.7184], ["O", 0.331, 0.4788, 0.8201], ["O", 0.7219, 0.1738, 0.3154], ["Al", 0.3917, 0.0531, 0.0565], ["O", 0.2003, 0.7586, 0.2148], ["Al", 0.1844, 0.2571, 0.8002], ["Al", 0.8114, 0.7303, 0.7278], ["O", 0.3658, 0.8968, 0.3079], ["Al", 0.5773, 0.0581, 0.5742], ["Al", 0.002, 0.8301, 0.8854], ["O", 0.7576, 0.3042, 0.7323], ["Al", 0.2241, 0.9035, 0.2293], ["Al", 0.0809, 0.3068, 0.2826], ["O", 0.0028, 0.4285, 0.23], ["O", 0.5993, 0.4459, 0.7616], ["Al", 0.6348, 0.9239, 0.7987], ["Al", 0.9642, 0.4909, 0.3744], ["Al", 0.2288, 0.4911, 0.9553], ["O", 0.75, 0.7154, 0.1554], ["O", 0.1964, 0.9777, 0.4673], ["Al", 0.4072, 0.4345, 0.199], ["O", 0.0615, 0.1775, 0.8474], ["Al", 0.9824, 0.2015, 0.9842], ["O", 0.0461, 0.7887, 0.4017], ["Al", 0.5123, 0.8788, 0.2381], ["O", 0.0018, 0.6892, 0.1565], ["O", 0.7184, 0.3951, 0.9753], ["O", 0.1134, 0.5338, 0.0506], ["O", 0.0482, 0.1238, 0.1006], ["Ti", 0.2423, 0.1119, 0.5448], ["O", 0.7171, 0.9931, 0.5333], ["Al", 0.8521, 0.5194, 0.615], ["O", 0.6515, 0.5731, 0.3413], ["Al", 0.7314, 0.698, 0.3013], ["O", 0.4902, 0.3409, 0.9432], ["O", 0.3331, 0.2038, 0.8327], ["O", 0.3223, 0.7916, 0.539], ["Al", 0.9774, 0.4608, 0.0801], ["O", 0.0025, 0.9378, 0.7894], ["Al", 0.758, 0.9456, 0.3943], ["O", 0.4422, 0.3646, 0.6041], ["Al", 0.4011, 0.0765, 0.7893], ["Al", 0.8405, 0.2521, 0.3733], ["O", 0.7147, 0.4682, 0.557], ["O", 0.1406, 0.3512, 0.6851], ["O", 0.8884, 0.8423, 0.9945], ["O", 0.3437, 0.419, 0.3499], ["O", 0.3247, 0.4195, 0.0696], ["O", 0.2621, 0.0018, 0.1237], ["O", 0.2407, 0.5348, 0.5771], ["O", 0.5167, 0.9887, 0.1233], ["O", 0.4198, 0.9994, 0.9214], ["O", 0.8978, 0.5749, 0.995], ["O", 0.959, 0.3364, 0.0115], ["O", 0.8863, 0.2517, 0.5234], ["O", 0.9029, 0.0042, 0.3671], ["Ti", 0.601, 0.359, 0.6204], ["Al", 0.7902, 0.2064, 0.6329], ["O", 0.2962, 0.0541, 0.68], ["Al", 0.8439, 0.9574, 0.6287], ["Al", 0.2222, 0.4822, 0.4284], ["Al", 0.87, 0.7045, 0.0705], ["O", 0.8584, 0.6682, 0.5978], ["O", 0.8966, 0.6281, 0.365], ["O", 0.6728, 0.9542, 0.9468], ["Al", 0.4435, 0.6509, 0.0568], ["Al", 0.7446, 0.4122, 0.8316], ["O", 0.8657, 0.4953, 0.768], ["O", 0.6282, 0.1853, 0.0822], ["O", 0.3401, 0.2071, 0.4713], ["O", 0.5688, 0.7588, 0.305], ["O", 0.2958, 0.6334, 0.0021], ["O", 0.6355, 0.1959, 0.5866], ["O", 0.4215, 0.6048, 0.4428], ["O", 0.8238, 0.3971, 0.3565], ["O", 0.9647, 0.2061, 0.2958], ["Al", 0.484, 0.4641, 0.8601], ["Al", 0.0417, 0.9341, 0.4227], ["O", 0.1952, 0.3424, 0.9211], ["O", 0.5157, 0.593, 0.9348], ["Al", 0.6077, 0.3298, 0.0547], ["O", 0.2046, 0.2397, 0.2419], ["Al", 0.9101, 0.7462, 0.4742], ["O", 0.5508, 0.0315, 0.7285], ["Al", 0.5533, 0.682, 0.8151], ["Al", 0.2018, 0.1399, 0.1421], ["Al", 0.3456, 0.9127, 0.461], ["Al", 0.3417, 0.2985, 0.9723], ["O", 0.8624, 0.0887, 0.69], ["O", 0.1159, 0.542, 0.8236], ["O", 0.1256, 0.7904, 0.9685], ["O", 0.9689, 0.4617, 0.5384], ["O", 0.5752, 0.3529, 0.4366], ["Al", 0.5257, 0.8952, 0.9873], ["O", 0.7815, 0.8021, 0.3997], ["Ti", 0.3631, 0.6549, 0.5734], ["O", 0.1136, 0.3648, 0.4235], ["Al", 0.0667, 0.6927, 0.2958], ["Al", 0.0424, 0.3171, 0.5566], ["O", 0.9446, 0.8842, 0.5498]]}, "run_times": ["r²SCAN and HSE06 on the channel in our DFT code, 2 runs (3 to 12 atoms): 22 to 28 s each on 16 vCPUs (AMD EPYC, Intel Xeon).", "melt and quench of the film with PET-MAD, 16 runs (142 atoms): 2,288 to 2,883 s each on 4 vCPUs (AMD EPYC).", "relaxation of the sheet on the film with PET-MAD and D3, 16 runs (178 atoms): 428 to 734 s each on 4 vCPUs (AMD EPYC).", "r²SCAN+rVV10 relaxation of the stack in our DFT code, 16 runs (178 atoms): 55 to 167 s each on 16 vCPUs (AMD EPYC, Intel Xeon).", "melt, quench and vibrations of the glass with PET-MAD, on its energy's gradient, 6 runs (125 atoms): 5,654 to 5,824 s each on 4 vCPUs (AMD EPYC).", "r²SCAN relaxation of the glass in our DFT code, 6 runs (125 atoms): 121 to 263 s each on 16 vCPUs (AMD EPYC, Intel Xeon).", "levels of the glass in our DFT code, once with HSE06 and twice with dielectric-dependent PBE0, 6 runs (125 atoms): 168 to 220 s each on 16 vCPUs (AMD EPYC)."]}